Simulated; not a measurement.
{"material": "amorphous SiO₂/largely crystalline HfO₂ with an oxide layer of 50% Po and 50% Zr", "family": "dipole layers between amorphous silica and largely crystalline hafnia", "design": {"dopant": "Zr", "codopant": "Po", "share": 50}, "added_cations_1e14_per_cm2": {"Po": 3.63, "Zr": 3.63}, "method": "Learned potentials made this structure. NEP89 quenched the two films, and PET-MAD relaxed them, and then, with every mass set to 25 u, melted the middle of the stack at 5000 K, held it at 3200 K for 4.5 ps, cooled it to 1400 K in 9 ps and then to 100 K, and relaxed it. r²SCAN at 500 eV (PAW, Γ point, dipole correction) then relaxed it for up to 12 steps, towards 0.12 eV/Å. Atoms tagged 0 stayed where the potentials put them, and those tagged 2 moved as one body. The undoped stacks' and crystalline oxides' values were calculated beforehand in the DFT code, with the same PAW files. A threshold shift is the vacuum step of a blank, which is the same stack with a layer of HfO₂, less this stack's.", "check_against_measurements": "This method missed its check: for six elements, differences between mean shifts were 0.32 V off, where 0.25 was allowed and predicting no change gives 0.44. That supports a large change's direction, and not its size. The other quantities are unchecked. No measured shift was compared for Po. No measured shift was compared for Zr.", "limits": "There is no silicon channel, gate metal or fixed charge, and the layer was put at the interface by hand. The potentials have no explicit long-range electrostatics. PET-MAD's energies favour large dipoles more than r²SCAN's do, so it probably exaggerates differences between layers. The slab's free faces can set its gap. The melt's height is fixed by an assumed volume for each oxide, which the added thickness mostly repeats.", "note": "This is one small glass. Its step scatters from glass to glass by 0.6 to 1.2 V, depending on the layer, so only the mean of many is a prediction. A state's shares are as the DFT code divides it among the atoms, and another division would give other shares.", "zero_of_the_shifts": "The blank only adds HfO₂ to HfO₂, which should shift nothing, yet its vacuum step lies 0.26 ± 0.05 V from that of the stack with no layer, for an unknown cause. So the zero of these shifts is unsure by about that much, and those from the blank were mostly more negative than the measured ones.", "threshold_shift_of_all_cells_V": {"mean": -0.656, "standard_error": 0.065, "cells": 125, "mean_from_the_stack_with_no_layer": -0.385}, "r2SCAN": {"vacuum_step_hafnia_less_silica_eV": 0.208, "slab_gap_eV": 3.166, "highest_filled_state_shares": {"O": 0.95, "Si": 0.0, "Hf": 0.04, "Zr": 0.0, "Po": 0.0}, "lowest_empty_state_shares": {"O": 0.5, "Si": 0.07, "Hf": 0.0, "Zr": 0.0, "Po": 0.43}, "threshold_shift_V": -2.104, "largest_force_left_eV_per_angstrom": 0.552, "dopants": {"Po": {"effective_coordination_number": 3.28, "oxygen_bond_angstrom": 2.028, "share_of_its_oxygens_on_Si": 0.43, "share_of_its_oxygens_on_Hf": 0.43}, "Zr": {"effective_coordination_number": 5.78, "oxygen_bond_angstrom": 2.111, "share_of_its_oxygens_on_Si": 0.3, "share_of_its_oxygens_on_Hf": 0.65}}, "Si_O_Si_bridges": 42, "oxygens_on_one_Si": 12, "O_O_bonds": 0}, "structure_from_the_learned_potentials": {"cell_angstrom": [10.5, 10.5, 29.0], "elements": "O O O O Si Si O Si Si Si Si O O Si O O O O Si O O O Si O O O Si Si O Si Si Si Si O O O O Si O O O Si O Si O O O O Si O O O O O O Si Si O Si O O O O O Si O O O O Si O O Hf O O O O O O O O O O O O O O Hf O Hf O Hf O O Hf O O O O O Hf Hf O Hf O O O O O Hf O Hf Hf Hf O Hf O Hf O Hf O O O O O O Hf Hf Hf O Hf O O O Hf Hf Hf O O O O Hf Hf O O O O O O O Zr O O O Po O O O Zr Po Po O Po Zr Zr O O O", "tags": "111001101011111101001001001001000101011101111011100000110100111010100101112111121122211222112212121121212222222112221212121211122212112121121112111111111111111111111111", "positions_angstrom": [[1.416, 3.209, 10.482], [7.902, 7.087, 12.699], [3.466, 4.702, 14.07], [1.158, 9.436, 7.121], [10.282, 9.322, 7.928], [7.174, 2.884, 11.359], [7.172, 1.332, 10.866], [3.871, 9.848, 6.436], [2.557, 6.022, 14.415], [7.702, 5.45, 6.387], [3.989, 0.152, 9.302], [3.818, 7.256, 10.654], [1.123, 5.917, 10.694], [6.334, 6.585, 12.71], [4.832, 9.868, 15.006], [2.746, 2.088, 12.427], [6.388, 6.367, 6.188], [0.803, 4.546, 17.965], [8.786, 3.986, 8.78], [4.925, 8.612, 6.266], [10.236, 4.566, 9.066], [4.45, 1.598, 8.757], [5.206, 7.167, 6.949], [9.901, 8.275, 12.057], [5.641, 7.363, 8.514], [8.546, 9.056, 5.348], [8.401, 8.679, 12.6], [4.771, 2.083, 7.244], [7.656, 3.997, 5.653], [1.226, 4.619, 9.715], [1.164, 9.407, 5.51], [3.706, 4.853, 7.844], [9.131, 0.048, 5.751], [4.692, 5.086, 9.151], [3.899, 6.18, 6.908], [7.961, 3.686, 10.136], [9.299, 10.493, 7.38], [1.291, 2.204, 11.78], [7.527, 9.3, 11.365], [1.463, 9.909, 16.327], [9.624, 7.906, 7.467], [1.246, 10.026, 10.559], [9.033, 8.602, 18.071], [9.497, 3.736, 13.319], [5.27, 10.056, 10.108], [0.422, 7.996, 5.102], [2.629, 0.267, 10.135], [6.097, 6.311, 11.099], [5.058, 6.533, 9.854], [3.931, 3.467, 7.012], [6.352, 2.299, 7.112], [4.395, 0.877, 6.201], [0.125, 0.099, 5.044], [2.744, 9.601, 5.251], [3.269, 7.213, 15.307], [4.901, 9.391, 13.48], [9.46, 7.758, 5.831], [1.661, 8.59, 11.128], [7.792, 2.586, 6.458], [8.871, 6.288, 5.611], [5.644, 0.082, 12.647], [0.622, 0.733, 11.462], [5.654, 3.258, 11.74], [8.246, 1.367, 5.468], [6.402, 10.468, 11.215], [8.867, 2.793, 7.669], [5.618, 7.911, 13.327], [2.251, 5.004, 8.543], [7.91, 5.144, 7.993], [2.875, 7.849, 11.876], [3.472, 9.816, 8.024], [0.104, 9.6, 9.469], [1.914, 2.723, 18.325], [3.594, 7.406, 18.188], [1.556, 9.493, 23.953], [2.371, 6.745, 12.939], [1.073, 7.661, 18.201], [8.381, 9.511, 13.931], [5.318, 5.748, 16.652], [6.798, 5.995, 23.956], [7.193, 9.289, 16.53], [8.501, 9.394, 20.348], [1.87, 7.742, 22.136], [9.613, 9.498, 23.903], [9.61, 6.002, 23.911], [0.486, 2.718, 19.823], [8.529, 2.598, 20.381], [5.65, 0.745, 23.524], [4.4, 4.252, 21.943], [8.242, 5.998, 22.434], [3.235, 9.45, 20.149], [4.676, 7.962, 19.901], [4.4, 0.745, 21.938], [7.126, 4.247, 22.14], [7.459, 5.888, 18.286], [7.125, 0.746, 22.14], [3.563, 6.035, 20.307], [4.356, 6.005, 23.901], [8.398, 6.04, 20.295], [4.014, 9.811, 17.612], [5.654, 4.246, 23.528], [4.5, 0.742, 19.582], [7.124, 7.747, 22.143], [4.53, 4.029, 19.897], [1.873, 0.745, 22.136], [9.652, 0.746, 21.95], [9.612, 2.496, 23.905], [6.799, 9.497, 23.956], [1.871, 4.249, 22.13], [2.988, 9.494, 22.42], [4.357, 9.498, 23.893], [10.114, 0.778, 19.875], [2.027, 9.426, 18.285], [0.408, 0.744, 23.531], [9.652, 4.249, 21.951], [5.65, 7.746, 23.529], [1.352, 0.77, 18.662], [0.408, 4.245, 23.532], [7.837, 5.491, 16.304], [0.406, 7.744, 23.534], [3.182, 2.416, 20.258], [1.554, 5.991, 23.954], [9.612, 7.222, 15.509], [1.555, 2.498, 23.947], [6.292, 2.912, 16.909], [8.643, 0.815, 18.488], [6.317, 4.478, 15.558], [2.991, 5.996, 22.423], [8.24, 9.497, 22.432], [4.358, 2.497, 23.892], [9.827, 4.408, 19.733], [6.799, 2.496, 23.952], [9.481, 6.176, 18.192], [6.259, 4.597, 19.166], [8.242, 2.496, 22.431], [9.937, 7.715, 19.711], [2.989, 2.498, 22.418], [3.258, 4.338, 18.388], [1.009, 2.401, 16.514], [9.653, 7.743, 21.95], [0.699, 5.994, 20.214], [2.083, 5.992, 18.762], [7.336, 9.611, 18.665], [4.4, 7.745, 21.94], [6.102, 0.707, 18.109], [9.863, 5.222, 12.717], [6.342, 7.599, 18.688], [0.536, 9.417, 19.936], [8.162, 3.124, 12.629], [3.329, 1.665, 15.068], [4.993, 1.254, 16.33], [5.771, 9.653, 20.082], [8.612, 3.913, 18.169], [5.706, 2.306, 20.046], [4.795, 7.87, 16.483], [9.33, 3.895, 14.892], [5.563, 2.616, 14.658], [3.505, 9.101, 12.713], [9.997, 5.341, 16.28], [9.66, 6.436, 11.16], [9.144, 9.09, 15.972], [6.162, 5.323, 13.666], [1.414, 1.055, 15.142], [7.287, 2.462, 18.71], [4.288, 3.092, 13.254], [3.77, 1.808, 17.829], [0.28, 2.805, 12.911], [1.238, 5.575, 15.217]]}, "structure_after_r2SCAN": {"cell_angstrom": [10.5, 10.5, 29.0], "elements": "O O O O Si Si O Si Si Si Si O O Si O O O O Si O O O Si O O O Si Si O Si Si Si Si O O O O Si O O O Si O Si O O O O Si O O O O O O Si Si O Si O O O O O Si O O O O Si O O Hf O O O O O O O O O O O O O O Hf O Hf O Hf O O Hf O O O O O Hf Hf O Hf O O O O O Hf O Hf Hf Hf O Hf O Hf O Hf O O O O O O Hf Hf Hf O Hf O O O Hf Hf Hf O O O O Hf Hf O O O O O O O Zr O O O Po O O O Zr Po Po O Po Zr Zr O O O", "tags": "111001101011111101001001001001000101011101111011100000110100111010100101112111121122211222112212121121212222222112221212121211122212112121121112111111111111111111111111", "positions_angstrom": [[1.454, 3.263, 10.519], [8.033, 7.107, 12.595], [3.634, 4.67, 13.74], [1.158, 9.436, 7.121], [10.282, 9.322, 7.928], [7.227, 2.743, 11.261], [7.248, 1.236, 10.644], [3.871, 9.848, 6.436], [2.694, 5.909, 14.241], [7.702, 5.45, 6.387], [4.006, 0.15, 9.292], [3.899, 7.243, 10.662], [1.085, 5.99, 10.611], [6.503, 6.518, 12.613], [5.181, 9.783, 14.952], [2.787, 2.02, 12.418], [6.388, 6.367, 6.188], [1.28, 4.515, 17.763], [8.786, 3.986, 8.78], [4.925, 8.612, 6.266], [10.243, 4.531, 9.066], [4.45, 1.598, 8.757], [5.206, 7.167, 6.949], [10.013, 8.222, 11.832], [5.641, 7.363, 8.514], [8.546, 9.056, 5.348], [8.564, 8.687, 12.435], [4.771, 2.083, 7.244], [7.656, 3.997, 5.653], [1.231, 4.643, 9.721], [1.164, 9.407, 5.51], [3.706, 4.853, 7.844], [9.131, 0.048, 5.751], [4.706, 5.075, 9.137], [3.899, 6.18, 6.908], [7.969, 3.686, 10.121], [9.299, 10.493, 7.38], [1.341, 2.217, 11.783], [7.643, 9.221, 11.172], [1.99, 9.826, 16.113], [9.624, 7.906, 7.467], [1.283, 10.068, 10.536], [9.501, 8.545, 17.863], [9.492, 3.636, 13.179], [5.291, 9.998, 10.041], [0.422, 7.996, 5.102], [2.642, 0.341, 10.096], [6.225, 6.301, 10.999], [5.102, 6.516, 9.837], [3.931, 3.467, 7.012], [6.352, 2.299, 7.112], [4.395, 0.877, 6.201], [0.125, 0.099, 5.044], [2.744, 9.601, 5.251], [3.442, 6.99, 15.222], [5.093, 9.324, 13.434], [9.46, 7.758, 5.831], [1.798, 8.675, 11.107], [7.792, 2.586, 6.458], [8.871, 6.288, 5.611], [5.836, -0.025, 12.54], [0.629, 0.772, 11.416], [5.714, 3.102, 11.624], [8.246, 1.367, 5.468], [6.505, 10.379, 11.07], [8.867, 2.793, 7.669], [5.718, 7.784, 13.278], [2.251, 5.004, 8.543], [7.91, 5.144, 7.993], [2.966, 7.889, 11.865], [3.472, 9.816, 8.024], [0.143, 9.611, 9.456], [2.399, 2.712, 18.08], [4.106, 7.295, 17.93], [2.069, 9.477, 23.741], [2.41, 6.767, 12.861], [1.586, 7.655, 18.062], [8.637, 9.522, 13.748], [5.563, 5.464, 16.168], [7.312, 5.979, 23.744], [7.599, 9.152, 16.343], [9.002, 9.387, 20.119], [2.384, 7.726, 21.924], [10.127, 9.482, 23.691], [10.123, 5.986, 23.698], [1.02, 2.705, 19.624], [9.058, 2.567, 20.13], [6.164, 0.729, 23.312], [4.914, 4.236, 21.731], [8.756, 5.982, 22.222], [3.683, 9.427, 20.008], [5.103, 7.984, 19.676], [4.914, 0.729, 21.726], [7.64, 4.231, 21.928], [7.95, 5.94, 18.237], [7.639, 0.73, 21.928], [4.046, 6.029, 20.087], [4.87, 5.989, 23.689], [8.898, 6.009, 20.101], [4.476, 9.825, 17.676], [6.168, 4.23, 23.315], [4.994, 0.704, 19.401], [7.638, 7.731, 21.93], [5.023, 4.002, 19.692], [2.387, 0.729, 21.924], [10.166, 0.73, 21.738], [10.126, 2.48, 23.692], [7.313, 9.481, 23.744], [2.384, 4.233, 21.918], [3.502, 9.478, 22.208], [4.871, 9.482, 23.681], [10.585, 0.792, 19.667], [2.498, 9.451, 18.11], [0.921, 0.728, 23.319], [10.165, 4.233, 21.739], [6.164, 7.73, 23.316], [1.786, 0.776, 18.392], [0.922, 4.229, 23.319], [8.133, 5.642, 16.257], [0.919, 7.728, 23.322], [3.693, 2.386, 20.013], [2.068, 5.975, 23.742], [9.992, 7.126, 15.259], [2.069, 2.482, 23.735], [6.924, 2.758, 16.619], [9.142, 0.768, 18.229], [6.939, 4.291, 15.308], [3.504, 5.98, 22.21], [8.754, 9.481, 22.22], [4.871, 2.481, 23.68], [10.353, 4.367, 19.545], [7.313, 2.48, 23.739], [9.998, 6.182, 18.011], [6.718, 4.557, 18.847], [8.756, 2.48, 22.218], [10.478, 7.731, 19.542], [3.503, 2.482, 22.206], [3.736, 4.313, 18.196], [1.496, 2.374, 16.235], [10.166, 7.727, 21.738], [1.178, 5.96, 20.028], [2.551, 5.957, 18.573], [7.79, 9.571, 18.468], [4.913, 7.729, 21.728], [6.602, 0.667, 17.904], [9.776, 5.049, 12.422], [6.762, 7.565, 18.472], [1.031, 9.443, 19.747], [8.245, 2.844, 12.516], [3.759, 1.545, 14.806], [5.482, 1.154, 16.149], [6.274, 9.622, 19.908], [9.158, 3.908, 17.906], [6.221, 2.302, 19.781], [5.181, 7.45, 16.209], [9.174, 3.89, 14.727], [5.896, 2.588, 14.488], [3.648, 9.097, 12.734], [10.263, 5.259, 16.194], [9.631, 6.409, 11.005], [9.501, 8.967, 15.765], [6.489, 5.191, 13.455], [1.859, 0.937, 14.95], [7.806, 2.428, 18.47], [4.432, 2.96, 13.221], [4.262, 1.831, 17.55], [0.355, 2.783, 12.949], [1.394, 5.333, 14.968]]}, "run_times": ["melt and quench of 2 cells with the learned potential PET-MAD, 64 runs (168 atoms): 2,238 to 5,325 s each on 4 vCPUs (AMD EPYC, Intel Xeon).", "r²SCAN relaxation, 127 runs (168 atoms): 553 to 5,381 s each on 16 vCPUs (AMD EPYC, Intel Xeon).", "HSE06 single point, 4 runs (168 atoms): 785 to 1,457 s each on 16 vCPUs (AMD EPYC, Intel Xeon)."]}